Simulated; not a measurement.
{"formula": "Mg2Ge", "space_group": "Fm-3m", "property": "the elastic constants, and the bulk, shear and Young's moduli", "method": {"name": "small strains, starting from the crystal as relaxed in PBEsol", "program": "our DFT code", "run_in": "PBEsol", "as_run": ["Our DFT code strained the relaxed crystal, in PBEsol."], "in_general": "The cell is strained slightly along each independent direction, its atoms are relaxed, and the elastic constants are read from the stresses, in the ground state's own method and magnetic order. The moduli are Hill's means for a dense polycrystal at 0 K. They say how a perfect crystal gives at first, and nothing of when it yields or breaks. Our DFT code, VASP or ABINIT gives the forces and stresses, and our own scripts fit the constants to them. Outside our DFT code they also relax the atoms, and they correct VASP's stress for its cutoff."}, "notes": ["Our DFT code strained the relaxed crystal, in PBEsol."], "structure": {"cell": {"a": 6.362}, "sites": [["Mg", "8c", 0.25, 0.25, 0.25], ["Ge", "4a", 0, 0, 0]], "relaxed_in": "PBEsol", "starting_structure": "a measured one from the Crystallography Open Database"}, "values": {"bulk_modulus_in_GPa": 53, "shear_modulus_in_GPa": 45, "Young's_modulus_in_GPa": 105}, "notes_on_the_results": {"notes": ["Elastic constants in GPa (atoms relaxed under strains of about 1%): C₁₁ = 113, C₁₂ = 22.5, C₄₄ = 44.2.", "A polycrystal, by Hill's mean: bulk modulus 52.8 GPa, shear modulus 44.7 GPa, Young's modulus 105 GPa, Poisson's ratio 0.17."]}, "run_times": {"this_calculation": ["Our DFT code, PBEsol relaxation in a fixed cell for the elastic constants, 2 runs (3 atoms, 17×17×17 k-mesh, 3 steps): 8 to 22 s each on 16 vCPUs (Intel Xeon)."]}}